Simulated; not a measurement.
{"formula": "CsSm2CuSe4", "space_group": "Cmcm", "property": "large polarons", "method": {"name": "r²SCAN+rVV10, by Fröhlich's model and Feynman's solution of it, from the band masses, the Born charges and the vibrations at Γ, with the response to a field in r²SCAN", "program": "our DFT code", "known_error": "In our tests on six simple semiconductors and halides, the electrons' coupling lay within 20% of the value that follows from measurements in five (listed by Devreese, arXiv:cond-mat/0004497) and was half of it in CuCl (whose measured phonon we took from memory), and holes, edges of d or f bands and compounds of Pb, Bi or Po weren't tested; none of those tests used our PAW files with 4f in the core."}, "notes": ["Spin–orbit coupling is left out. Where an edge is made of the levels of Se, other than s levels, it can change that carrier's mass severalfold, and the other values change with the mass.", "With 4f held in the core, the band edges are those of the other electrons, and the real crystal may have a 4f level between them.", "Masses are in electron masses, at the polar phonons' energy from each band edge, and α is the Fröhlich coupling. The model leaves out short-range forces, which can trap a carrier whatever its α.", "Here k is in the reciprocal vectors of the cell that is given.", "The remaining notes are on the crystal's structure and ground state.", "Sm is calculated as trivalent, with its 4f electrons held in the core, so their moment and levels are left out. Its PAW file is pslibrary's, regenerated with an added f projector that was set by agreement with VASP.", "Sm's empty 4f level may really lie below the conduction band, and narrow the gap.", "r²SCAN+rVV10 puts Cu's and Ag's filled d levels too high, so such a compound's gap is typically 0.6 to 1.1 eV too narrow, and can close."], "caution": "Some of these results are doubtful; see the notes after them.", "values": {"electron_frohlich_coupling": 1.65, "electron_polaron_binding_meV": 38, "electron_polaron_mass_m_e": 0.84, "hole_frohlich_coupling": 1.7, "hole_polaron_binding_meV": 39, "hole_polaron_mass_m_e": 0.99, "mean_longitudinal_polar_phonon_meV": 23}, "structure": {"cell": {"a": 4.189, "b": 14.672, "c": 14.51}, "sites": [["Cs", "4c", 0, 0.1064, 0.25], ["Sm", "8f", 0, 0.3656, 0.0615], ["Cu", "4c", 0, 0.8341, 0.25], ["Se", "4a", 0, 0, 0], ["Se", "4c", 0, 0.4219, 0.25], ["Se", "8f", 0, 0.2599, 0.6099]], "relaxed_in": "r²SCAN+rVV10", "starting_structure": "a measured one from the Crystallography Open Database"}, "ground_state": {"method": "r²SCAN+rVV10", "program": "our DFT code", "energy_above_hull_meV_per_atom": 0, "magnetic_order_without_4f_moments": "none"}, "notes_on_the_results": {"notes": ["ε∞ is 6.67 and ε₀ is 14.5, and 1/ε∞ − 1/ε₀, as a mean over directions, is 0.0807. The longitudinal polar modes that screen most lie between 16 and 26 meV.", "Electrons, at the zone-boundary point k = (0, 1, 0): the conductivity mass is 0.57, and α uses ⟨√m⟩² = 0.68. Summed over the polar modes, α is 1.65, and with a mean phonon of 22 meV the length √(ħ/2mω) is 15.8 Å. The polaron is bound by 37.9 meV, and its mass is 0.84. With the band's anisotropy, the coupling is taken to add to the polaron's mass as α = 2.03 would in a round band. By direction and band, the masses run from about 0.27 to 1.6 or more, so one mass stands for them only roughly.", "Holes, at Γ: the conductivity mass is 0.66, and α uses ⟨√m⟩² = 0.72. Summed over the polar modes, α is 1.70, and with a mean phonon of 23 meV the length √(ħ/2mω) is 15.4 Å. The polaron is bound by 39.1 meV, and its mass is 0.99. With the band's anisotropy, the coupling is taken to add to the polaron's mass as α = 2.08 would in a round band. By direction and band, the masses run from about 0.28 to 1.5 or more, so one mass stands for them only roughly. Another valley at a point near k = (0, 1, 0.46), 0.07 eV further from the gap, is left out.", "With so narrow a calculated gap, ε∞ and a light band's mass can be far off, and the polarons' values with them."]}, "run_times": {"this_property": ["Our DFT code, r²SCAN+rVV10 finite-difference Γ-point phonons with their ground state (16 atoms, 80 k-points): 12 min on 16 vCPUs (AMD EPYC).", "Our DFT code, r²SCAN DFPT permittivity and Born charges with their ground state (16 atoms, 80 k-points, 384-point k-mesh for the field's response in a reduced basis): 14 min on 16 vCPUs (AMD EPYC).", "Our DFT code, r²SCAN+rVV10 single point with band energies, 5 runs (16 atoms, 80 k-points): from 9 s (bands at 5 k-points) to 33 s (bands at 56 k-points) on 16 vCPUs, summing to 82 s.", "Together these used 7.3 vCPU-hours."]}}